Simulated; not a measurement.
{"formula": "RbAsSeO6", "space_group": "P312", "property": "spin–orbit splittings at the band edges", "method": {"name": "r²SCAN with spin–orbit coupling", "program": "dft", "known_error": "In our tests on 11 semiconductors with no atom heavier than tellurium, r²SCAN's split-off energies were typically 5% under the measured ones (in Carrier and Wei, arXiv:cond-mat/0403409), while its gaps are usually too narrow, and its spin splittings have had only one test against measurement (Sakano et al., arXiv:1205.3005)."}, "notes": ["The bands, and so the gap, were made self-consistent with spin–orbit coupling, with no atom moved.", "Coordinates of k are in the reciprocal axes of the conventional cell.", "The remaining notes are on the crystal's structure and ground state.", "The gap in r²SCAN is typically 20 to 30% too narrow, by our tests."], "values": {"r²SCAN_gap_without_the_coupling_eV": 3.56, "r²SCAN_gap_with_the_coupling_eV": 3.56, "valence_top_at": "near k = (0.56, −0.12, 0.31)", "conduction_bottom_at": "Γ", "valence_spin_splitting_meV": 2, "conduction_spin_splitting_meV": 0, "conduction_spin_splitting_coefficient_α_eV_Å": "under 0.05"}, "structure": {"cell": {"a": 4.821, "c": 6.456}, "sites": [["Rb", "1a", 0, 0, 0], ["As", "1d", "1/3", "2/3", 0.5], ["Se", "1f", "2/3", "1/3", 0.5], ["O", "6l", 0.3836, 0.005, 0.3401]], "relaxed_in": "r²SCAN", "starting_structure": "a calculated one from the Alexandria database"}, "ground_state": {"method": "r²SCAN", "program": "dft", "energy_above_hull_meV_per_atom": 36, "magnetic_order": "none"}, "notes_on_the_results": {"notes": ["Without the coupling, neither edge is a threefold level that lies clear of the other bands, so no split-off energy is given.", "Spins at the valence edge: the band's two branches lie 1.7 meV apart. The edge is a valley away from the k-points at which time reversal makes them meet, so it has no linear coefficient.", "Spins at the conduction edge: the band's two branches lie within 1 meV of each other. Near Γ they have no splitting that is linear in k, or one with a coefficient under 0.05 eV Å."]}, "run_times": {"this_property": ["r²SCAN+SOC single point with band energies (9 atoms, 81 k-points, with a search for the band edges over many further k-points): 20 s on 16 vCPUs (Intel Xeon)."]}}